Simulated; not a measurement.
{"series": "Wet etching of SiH(OH)₂–OSiH₃, with 3 further water molecules", "what_changes": "the etchant", "about": "These values are gathered from the members' own records, and the series may have further members that aren't given here. A pair of members is compared in the methods that have both. The methods disagree on it if two put it in opposite orders, each by more than any stated margin, and it's otherwise too close to tell if one is within that margin. Signs are counted likewise. A percentage is null where the mean size is within the margin. Agreement between methods doesn't show that they're right.", "quantities": [{"quantity": "the free-energy barrier at 25 °C, in kJ/mol, as the largest rise from the separate reactants, their complex or an intermediate", "methods_and_checks": ["Each cluster is a free molecule, whose name gives the bond that breaks after a dash, or as atoms 1 and 2 of its SMILES, and one step's rate isn't a film's etch rate. The functionals' values are def2-TZVPD single points by PySCF 2.15.1, in SMD water unless another continuum is named, on B3LYP-D4's structures, which a learned potential proposed, and with B3LYP-D4's vibrations. Any CCSD(T) is Psi4 1.11's DLPNO, with MP2's correction to the basis limit and ωB97M-V's solvation. The separate reactants are the cluster alone, and the etchant with its waters, each at 1 mol/L but for water, which is pure. Every method's barrier is along the path whose top is the lowest found by ωB97M-V, though it may start from a minimum beside that path, and every method's highest free energy is on that same path, which needn't be the lowest by the other methods. These calculations missed their check against measurements. ωB97M-V's barriers are 13 kJ/mol (17%) off on average for molecules in water, and order 49 of 53 clearly different pairs rightly, but its differences are about as far off as the measured ones are large. Against films' etch rates it's 27 kJ/mol (30%) off for Si, Ge and their compounds, and 44 (54%) too low for metals' oxides. It orders only 24 of 35 clear pairs of films rightly, and wrongly makes nitride faster than silica in dilute HF, and Ge slower than Si in H₂O₂.", {"for": ["OH⁻", "H₃O⁺ (hydrolysis)", "water, helped by H₃PO₄"], "about": "Water's own path also runs in such a bath, so a barrier above water's doesn't mean that this etchant slows the step."}, {"for": ["H₃O⁺ (hydrolysis)"], "about": "H₃O⁺ has to stay beside the bond, and one of its own few waters attacks, so its barrier is probably higher than in a bath. "}, {"for": ["HF with H₃O⁺"], "about": "The etchant's parts start together, and the cost of bringing them together from a dilute bath is left out."}], "members": [{"member": "water", "note": "Associative.", "ωB97M-V": 82.9, "PBE0-D3(BJ)": 75.4, "r²SCAN-D4": 68.8, "LC-ωPBE-D3(BJ)": 81.3, "CCSD(T)": 93.9, "ωB97M-V in C-PCM": 89.7}, {"member": "OH⁻", "note": "Associative.", "ωB97M-V": 51.5, "PBE0-D3(BJ)": 56.2, "r²SCAN-D4": 51.6, "LC-ωPBE-D3(BJ)": 54.3, "CCSD(T)": 54.0, "ωB97M-V in C-PCM": 43.2}, {"member": "H₃O⁺ (hydrolysis)", "note": "Associative.", "PBE0-D3(BJ)": 84.1, "r²SCAN-D4": 78.9, "LC-ωPBE-D3(BJ)": 85.0, "CCSD(T)": 89.4, "ωB97M-V in C-PCM": 82.6}, {"member": "HF", "note": "Associative.", "ωB97M-V": 53.9, "PBE0-D3(BJ)": 55.6, "r²SCAN-D4": 47.7, "LC-ωPBE-D3(BJ)": 58.0, "CCSD(T)": 62.4, "ωB97M-V in C-PCM": 60.2}, {"member": "F⁻", "note": "Associative.", "ωB97M-V": 53.4, "PBE0-D3(BJ)": 51.6, "r²SCAN-D4": 42.1, "LC-ωPBE-D3(BJ)": 62.9, "CCSD(T)": 55.3, "ωB97M-V in C-PCM": 48.0}, {"member": "HF₂⁻", "note": "Associative.", "ωB97M-V": 46.1, "PBE0-D3(BJ)": 47.9, "r²SCAN-D4": 36.7, "LC-ωPBE-D3(BJ)": 54.9, "CCSD(T)": 54.5, "ωB97M-V in C-PCM": 44.7}, {"member": "HF with H₃O⁺", "note": "Associative. Its zero leaves out the coming together of HF and H₃O⁺ from a dilute bath, whose free energy is +21 kJ/mol by ωB97M-V at 1 mol/L, from three waters round each.", "ωB97M-V": 58.9, "PBE0-D3(BJ)": 62.4, "r²SCAN-D4": 56.3, "LC-ωPBE-D3(BJ)": 64.6, "CCSD(T)": 64.4, "ωB97M-V in C-PCM": 66.8}, {"member": "H₃PO₄", "note": "Associative.", "ωB97M-V": 71.2, "PBE0-D3(BJ)": 67.2, "LC-ωPBE-D3(BJ)": 70.2, "ωB97M-V in C-PCM": 68.1}, {"member": "water, helped by H₃PO₄", "note": "Associative.", "ωB97M-V": 83.3, "PBE0-D3(BJ)": 74.9, "r²SCAN-D4": 69.0, "LC-ωPBE-D3(BJ)": 78.3, "ωB97M-V in C-PCM": 83.8}]}, {"quantity": "the path's highest free energy above the separate reactants at 25 °C, in kJ/mol", "methods_and_checks": ["Each cluster is a free molecule, whose name gives the bond that breaks after a dash, or as atoms 1 and 2 of its SMILES, and one step's rate isn't a film's etch rate. The functionals' values are def2-TZVPD single points by PySCF 2.15.1, in SMD water unless another continuum is named, on B3LYP-D4's structures, which a learned potential proposed, and with B3LYP-D4's vibrations. Any CCSD(T) is Psi4 1.11's DLPNO, with MP2's correction to the basis limit and ωB97M-V's solvation. The separate reactants are the cluster alone, and the etchant with its waters, each at 1 mol/L but for water, which is pure. Every method's barrier is along the path whose top is the lowest found by ωB97M-V, though it may start from a minimum beside that path, and every method's highest free energy is on that same path, which needn't be the lowest by the other methods. These calculations missed their check against measurements. ωB97M-V's barriers are 13 kJ/mol (17%) off on average for molecules in water, and order 49 of 53 clearly different pairs rightly, but its differences are about as far off as the measured ones are large. Against films' etch rates it's 27 kJ/mol (30%) off for Si, Ge and their compounds, and 44 (54%) too low for metals' oxides. It orders only 24 of 35 clear pairs of films rightly, and wrongly makes nitride faster than silica in dilute HF, and Ge slower than Si in H₂O₂.", {"for": ["OH⁻", "H₃O⁺ (hydrolysis)", "water, helped by H₃PO₄"], "about": "Water's own path also runs in such a bath, so a barrier above water's doesn't mean that this etchant slows the step."}, {"for": ["H₃O⁺ (hydrolysis)"], "about": "H₃O⁺ has to stay beside the bond, and one of its own few waters attacks, so its barrier is probably higher than in a bath. "}, {"for": ["HF with H₃O⁺"], "about": "The etchant's parts start together, and the cost of bringing them together from a dilute bath is left out."}], "members": [{"member": "water", "ωB97M-V": 82.9, "PBE0-D3(BJ)": 75.4, "r²SCAN-D4": 68.8, "LC-ωPBE-D3(BJ)": 81.3, "CCSD(T)": 93.9, "ωB97M-V in C-PCM": 89.7}, {"member": "OH⁻", "ωB97M-V": 36.7, "PBE0-D3(BJ)": 38.5, "r²SCAN-D4": 30.1, "LC-ωPBE-D3(BJ)": 44.9, "CCSD(T)": 41.1, "ωB97M-V in C-PCM": 26.4}, {"member": "H₃O⁺ (hydrolysis)", "PBE0-D3(BJ)": 84.1, "r²SCAN-D4": 78.9, "LC-ωPBE-D3(BJ)": 85.0, "CCSD(T)": 89.4, "ωB97M-V in C-PCM": 82.6}, {"member": "HF", "ωB97M-V": 53.9, "PBE0-D3(BJ)": 55.6, "r²SCAN-D4": 47.7, "LC-ωPBE-D3(BJ)": 58.0, "CCSD(T)": 62.4, "ωB97M-V in C-PCM": 60.2}, {"member": "F⁻", "ωB97M-V": 53.4, "PBE0-D3(BJ)": 51.6, "r²SCAN-D4": 42.1, "LC-ωPBE-D3(BJ)": 62.9, "CCSD(T)": 55.3, "ωB97M-V in C-PCM": 48.0}, {"member": "HF₂⁻", "ωB97M-V": 46.1, "PBE0-D3(BJ)": 47.9, "r²SCAN-D4": 36.7, "LC-ωPBE-D3(BJ)": 54.9, "CCSD(T)": 54.5, "ωB97M-V in C-PCM": 44.7}, {"member": "HF with H₃O⁺", "ωB97M-V": 58.9, "PBE0-D3(BJ)": 62.4, "r²SCAN-D4": 56.3, "LC-ωPBE-D3(BJ)": 64.6, "CCSD(T)": 64.4, "ωB97M-V in C-PCM": 66.8}, {"member": "H₃PO₄", "ωB97M-V": 71.2, "PBE0-D3(BJ)": 67.2, "LC-ωPBE-D3(BJ)": 70.2, "ωB97M-V in C-PCM": 68.1}, {"member": "water, helped by H₃PO₄", "ωB97M-V": 83.3, "PBE0-D3(BJ)": 74.9, "r²SCAN-D4": 69.0, "LC-ωPBE-D3(BJ)": 78.3, "ωB97M-V in C-PCM": 83.8}]}, {"quantity": "the free energy of the whole reaction with the neutral reagent, between separate molecules with no explicit water at 25 °C, in kJ/mol", "methods_and_checks": ["Each cluster is a free molecule, whose name gives the bond that breaks after a dash, or as atoms 1 and 2 of its SMILES, and one step's rate isn't a film's etch rate. The functionals' values are def2-TZVPD single points by PySCF 2.15.1, in SMD water unless another continuum is named, on B3LYP-D4's structures, which a learned potential proposed, and with B3LYP-D4's vibrations. Any CCSD(T) is Psi4 1.11's DLPNO, with MP2's correction to the basis limit and ωB97M-V's solvation. The separate reactants are the cluster alone, and the etchant with its waters, each at 1 mol/L but for water, which is pure.", "Against eight measured equilibria, ωB97M-V's net reactions are 28 kJ/mol (109%) too favourable for the four in which HF replaces a borate's OH, and 6 (47%) off on average for the rest.", {"for": ["HF"], "about": "Against the NBS tables (Wagman et al., J. Phys. Chem. Ref. Data 11, Suppl. 2, 1982), ωB97M-V in SMD hydrates a lone HF 14 kJ/mol (43%) too weakly, and a water 4 kJ/mol (16%) too strongly, which by itself makes the side with HF too high."}], "members": [{"member": "water", "ωB97M-V": 4.3, "PBE0-D3(BJ)": 4.6, "r²SCAN-D4": 3.9, "LC-ωPBE-D3(BJ)": 5.9, "CCSD(T)": 6.7, "ωB97M-V in C-PCM": 4.9}, {"member": "HF", "ωB97M-V": -31.6, "PBE0-D3(BJ)": -29.6, "r²SCAN-D4": -33.5, "LC-ωPBE-D3(BJ)": -29.1, "CCSD(T)": -29.6, "ωB97M-V in C-PCM": -28.3}, {"member": "H₃PO₄", "ωB97M-V": 11.7, "PBE0-D3(BJ)": 11.8, "r²SCAN-D4": 12.4, "LC-ωPBE-D3(BJ)": 11.7, "CCSD(T)": 12.0, "ωB97M-V in C-PCM": 10.7}], "agreement": {"margin": 4.0, "all methods": {"on_each_member's_sign": {"agree": 2, "disagree": 0, "too_close_to_tell": 1}, "on_each_pair's_order": {"agree": 3, "disagree": 0}}, "PBE0-D3(BJ) against ωB97M-V": {"on_each_member's_sign": {"agree": 3, "disagree": 0}, "on_each_pair's_order": {"agree": 3, "disagree": 0}, "mean_difference": 0.8, "mean_absolute_difference_as_percent_of_the_mean_size": 5.0, "mean_absolute_difference_in_changes_between_members_as_percent_of_their_mean_size": 4.4}, "r²SCAN-D4 against ωB97M-V": {"on_each_member's_sign": {"agree": 2, "disagree": 0, "too_close_to_tell": 1}, "on_each_pair's_order": {"agree": 3, "disagree": 0}, "mean_difference": -0.533, "mean_absolute_difference_as_percent_of_the_mean_size": 6.3, "mean_absolute_difference_in_changes_between_members_as_percent_of_their_mean_size": 6.0}, "LC-ωPBE-D3(BJ) against ωB97M-V": {"on_each_member's_sign": {"agree": 3, "disagree": 0}, "on_each_pair's_order": {"agree": 3, "disagree": 0}, "mean_difference": 1.37, "mean_absolute_difference_as_percent_of_the_mean_size": 8.6, "mean_absolute_difference_in_changes_between_members_as_percent_of_their_mean_size": 5.8}, "CCSD(T) against ωB97M-V": {"on_each_member's_sign": {"agree": 3, "disagree": 0}, "on_each_pair's_order": {"agree": 3, "disagree": 0}, "mean_difference": 1.57, "mean_absolute_difference_as_percent_of_the_mean_size": 9.9, "mean_absolute_difference_in_changes_between_members_as_percent_of_their_mean_size": 4.8}, "ωB97M-V in C-PCM against ωB97M-V": {"on_each_member's_sign": {"agree": 3, "disagree": 0}, "on_each_pair's_order": {"agree": 3, "disagree": 0}, "mean_difference": 0.967, "mean_absolute_difference_as_percent_of_the_mean_size": 10.3, "mean_absolute_difference_in_changes_between_members_as_percent_of_their_mean_size": 9.9}}}]}